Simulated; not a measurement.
{"formula": "SrAgAsO4", "space_group": "Cmcm", "property": "relaxed structure and formation energy", "method": {"name": "r²SCAN", "program": "dft", "known_error": "On oxides and halides in our tests, it missed measured formation enthalpies by 0.07 eV per atom and volumes by 1% on average. Its competing phases and elements may have used one too. Put on one zero, their energies agreed within 0.13 meV per atom in nine of ten, but about one magnetic run in fifty ended in another state."}, "notes": ["A learned potential took the relaxation's first steps, and DFT finished it. No distortion of lower symmetry was looked for, except any that an order of spins or orbitals brings, so the crystal may be unstable against one.", "The hull is built from a list of measured and predicted phases of these elements, in the same method. Most of those were relaxed by a learned potential and then loosely by DFT, which in a few left the potential's cell as it was.", "In our tests the cohesive energies of 22 transition metals missed by 0.4 eV per atom on average, and a compound carries its elements' errors in proportion.", "A label such as O1 counts that element's sites, in the structure's order.", "Our list of phases has no other structure of this formula, so none was compared.", "r²SCAN puts Cu's and Ag's filled d levels too high, so such a compound's gap is typically 0.8 to 1.5 eV too narrow, and can close."], "values": {"formation_energy_eV_per_atom": -1.811, "energy_above_hull_meV_per_atom": 37, "cohesive_energy_eV_per_atom": 4.51, "band_gap_eV": 1.93, "gap_is_direct": false, "least_direct_gap_eV": 2.79, "density_g_per_cm3": 5.22, "volume_Å3_per_atom": 15.19, "magnetic_order": "none", "dimensions_of_bonding": 3, "is_polar": false, "nearest_neighbours_Å": {"As–O": 1.69, "Ag–O": 2.31, "Sr–O": 2.48}, "neighbours": {"Ag": "4 O (2 at 2.31 and 2 at 2.58 Å) [AgO₄, with angles of 64, 103 and 150°]", "Sr": "6 O (2 at 2.48 and 4 at 2.50 Å) [SrO₆ octahedron, angles 85 to 95°]", "As": "4 O (2 at 1.69 and 2 at 1.70 Å) [AsO₄ tetrahedron]", "O1": "1 As at 1.69 Å, 1 Ag at 2.31 Å and 1 Sr at 2.48 Å", "O2": "1 As at 1.70 Å, 2 Sr at 2.50 Å and 1 Ag at 2.58 Å"}, "shortest_distances_of_other_pairs_Å": {"Ag–Sr": 3.54, "Sr–Sr": 3.6}, "lowest_mixture_of_other_formulas": [{"formula": "Sr3(AsO4)2", "space_group": "R-3m", "share_of_atoms": 0.619, "formation_energy_eV_per_atom": -2.519, "structure_is_from": "the Materials Project"}, {"formula": "Ag3AsO4", "space_group": "C2/c", "share_of_atoms": 0.381, "formation_energy_eV_per_atom": -0.757, "structure_is_by_analogy": true}], "energy_above_that_mixture_meV_per_atom": 37}, "structure": {"cell": {"a": 6.1, "b": 9.677, "c": 7.206}, "sites": [["Ag", "4c", 0, 0.3146, 0.25], ["Sr", "4a", 0, 0, 0], ["As", "4c", 0, 0.647, 0.25], ["O", "8f", 0, 0.2521, 0.5593], ["O", "8g", 0.2231, 0.541, 0.25]], "relaxed_in": "r²SCAN", "before_relaxation": {"source": "a calculated one, made by putting other elements into a structure from the Materials Project or the Crystallography Open Database and relaxing it with the learned potential PET-OMat", "space_group": "Cmcm", "cell": {"a": 6.181, "b": 9.841, "c": 7.282}, "sites": [["Ag", "4c", 0, 0.3179, 0.25], ["Sr", "4a", 0, 0, 0], ["As", "4c", 0, 0.648, 0.25], ["O", "8f", 0, 0.2512, 0.5572], ["O", "8g", 0.2244, 0.5415, 0.25]]}}, "notes_on_the_results": {"notes": ["Through its 4 O, Ag shares an edge with 1 As, and corners with 6 Sr and 2 As. Through its 6 O, Sr shares edges with 2 Sr, and corners with 6 Ag and 6 As. Through its 4 O, As shares an edge with 1 Ag, and corners with 2 Ag and 6 Sr.", "The formation energy is relative to fcc Ag, fcc Sr (ferromagnetic in r²SCAN, unlike the real metal; the moments lower that metal by about 8 meV per Sr atom), black As (not its usual form) and O₂ molecules.", "No moments survive from a start with parallel spins.", "The band gap is indirect, from the zone-boundary point k = (0, 1, 0.5) to Γ. The least direct gap lies at Γ. Here k is in the reciprocal axes of the conventional cell."]}, "run_times": {"relaxation_and_ground_state": ["r²SCAN single point, 2 runs (14 atoms): 12 s (48 k-points, spin-polarised) and 16 s (180 k-points) on 4 vCPUs (AMD EPYC).", "r²SCAN relaxation (14 atoms, 48 k-points, 6 steps): 16 s on 4 vCPUs (AMD EPYC).", "r²SCAN single point with band energies, 2 runs (14 atoms, 48 k-points): 12 s (bands at 18 k-points) and 20 s (bands at 64 k-points) on 4 vCPUs (AMD EPYC).", "Together these used 5.1 vCPU-minutes."]}}